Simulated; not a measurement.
{"material": "amorphous SiO₂/largely crystalline HfO₂ with an oxide layer of 75% V and 25% Nb", "family": "dipole layers between amorphous silica and largely crystalline hafnia", "design": {"dopant": "V", "codopant": "Nb", "share": 25}, "added_cations_1e14_per_cm2": {"Nb": 1.81, "V": 5.44}, "method": "Learned potentials made this structure. NEP89 quenched the two films, and PET-MAD relaxed them, and then, with every mass set to 25 u, melted the middle of the stack at 5000 K, held it at 3200 K for 4.5 ps, cooled it to 1400 K in 9 ps and then to 100 K, and relaxed it. r²SCAN at 500 eV (PAW, Γ point, dipole correction) then relaxed it for up to 12 steps, towards 0.12 eV/Å. Atoms tagged 0 stayed where the potentials put them, and those tagged 2 moved as one body. The undoped stacks' and crystalline oxides' values were calculated beforehand in the DFT code, with the same PAW files. A threshold shift is the vacuum step of a blank, which is the same stack with a layer of HfO₂, less this stack's.", "check_against_measurements": "This method missed its check: for six elements, differences between mean shifts were 0.32 V off, where 0.25 was allowed and predicting no change gives 0.44. That supports a large change's direction, and not its size. The other quantities are unchecked. No measured shift was compared for Nb. No measured shift was compared for V.", "limits": "There is no silicon channel, gate metal or fixed charge, and the layer was put at the interface by hand. The potentials have no explicit long-range electrostatics. PET-MAD's energies favour large dipoles more than r²SCAN's do, so it probably exaggerates differences between layers. The slab's free faces can set its gap. The melt's height is fixed by an assumed volume for each oxide, which the added thickness mostly repeats.", "note": "This is one small glass. Its step scatters from glass to glass by 0.6 to 1.2 V, depending on the layer, so only the mean of many is a prediction. A state's shares are as the DFT code divides it among the atoms, and another division would give other shares.", "zero_of_the_shifts": "The blank only adds HfO₂ to HfO₂, which should shift nothing, yet its vacuum step lies 0.26 ± 0.05 V from that of the stack with no layer, for an unknown cause. So the zero of these shifts is unsure by about that much, and those from the blank were mostly more negative than the measured ones.", "threshold_shift_of_all_cells_V": {"mean": -0.271, "standard_error": 0.072, "cells": 125, "mean_from_the_stack_with_no_layer": -0.012}, "r2SCAN": {"vacuum_step_hafnia_less_silica_eV": -0.806, "slab_gap_eV": 2.387, "highest_filled_state_shares": {"O": 0.94, "Si": 0.0, "Hf": 0.05, "Nb": 0.0, "V": 0.0}, "lowest_empty_state_shares": {"O": 0.21, "Si": 0.01, "Hf": 0.01, "Nb": 0.01, "V": 0.76}, "threshold_shift_V": 0.352, "largest_force_left_eV_per_angstrom": 0.107, "dopants": {"Nb": {"effective_coordination_number": 4.69, "oxygen_bond_angstrom": 1.921, "share_of_its_oxygens_on_Si": 0.09, "share_of_its_oxygens_on_Hf": 0.55}, "V": {"effective_coordination_number": 3.93, "oxygen_bond_angstrom": 1.733, "share_of_its_oxygens_on_Si": 0.12, "share_of_its_oxygens_on_Hf": 0.65}}, "Si_O_Si_bridges": 45, "oxygens_on_one_Si": 6, "O_O_bonds": 0}, "structure_from_the_learned_potentials": {"cell_angstrom": [10.5, 10.5, 30.0], "elements": "O O Si Si Si O O O Si O O Si O O Si O Si O Si Si O O O O O Si O Si O O O O Si O Si Si O O Si O O O O Si O O O O O O Si O O Si O O O O O O Si O Si O Si Si O O O Si Si O O O O O O O Hf O O Hf O Hf O Hf Hf O Hf O Hf Hf O O Hf O O O Hf O O O O O O Hf O O Hf O O Hf O O Hf O Hf O Hf O Hf Hf Hf O Hf O Hf O O O Hf O O O O O O O O O Hf O O Hf O Nb O Nb O O V O O V O O O O V O V O V O O O O O V O O O", "tags": "1110001110011001101110100001111000000010001001111010111100111110101110002211112111212211122112112221222112211121111121111221221112121211221111121111111111111111111111111111", "positions_angstrom": [[4.272, 9.038, 10.184], [9.587, 0.897, 10.527], [0.948, 6.663, 10.922], [5.177, 0.056, 6.807], [10.236, 8.836, 7.193], [8.065, 0.122, 8.506], [4.212, 2.792, 12.749], [1.568, 10.266, 10.485], [6.678, 0.875, 12.275], [1.141, 4.42, 7.587], [4.697, 5.555, 5.627], [10.432, 4.485, 12.689], [8.261, 1.342, 17.695], [2.021, 5.082, 5.222], [1.091, 3.98, 6.021], [2.213, 7.598, 11.275], [3.582, 8.436, 11.528], [6.965, 6.523, 6.77], [9.114, 10.126, 9.619], [4.8, 4.751, 9.407], [1.085, 6.294, 9.355], [5.476, 10.496, 8.37], [8.165, 6.802, 9.182], [4.266, 1.364, 6.408], [8.49, 2.088, 6.778], [3.159, 6.142, 5.752], [2.283, 10.496, 5.437], [4.9, 0.005, 9.862], [1.014, 5.357, 11.869], [1.238, 2.307, 9.996], [5.247, 6.13, 10.123], [9.384, 10.019, 6.397], [2.674, 8.983, 5.951], [4.204, 9.258, 6.528], [2.622, 1.268, 6.421], [8.585, 3.684, 6.434], [8.774, 4.814, 7.614], [2.877, 6.382, 7.34], [2.177, 1.037, 9.595], [6.706, 0.15, 6.201], [2.934, 7.616, 5.069], [1.292, 8.655, 6.782], [2.354, 2.599, 16.069], [8.154, 0.487, 6.928], [1.854, 2.555, 5.842], [8.307, 9.095, 10.548], [3.194, 4.68, 9.261], [6.782, 2.503, 12.227], [5.251, 3.537, 10.373], [9.471, 7.399, 7.0], [5.495, 3.483, 11.977], [7.084, 4.106, 5.843], [7.276, 6.968, 11.608], [0.158, 1.957, 11.172], [6.096, 0.375, 10.866], [4.696, 7.49, 12.235], [10.009, 3.853, 5.588], [5.543, 4.683, 7.99], [3.119, 9.724, 12.425], [9.952, 7.241, 11.144], [8.436, 7.499, 10.614], [9.411, 6.699, 18.689], [1.585, 10.28, 12.18], [2.164, 1.002, 7.98], [5.758, 6.419, 11.638], [2.068, 5.464, 8.403], [9.906, 3.272, 11.737], [3.734, 1.131, 10.014], [0.733, 3.854, 13.946], [8.352, 6.4, 7.633], [6.032, 5.204, 6.517], [10.206, 9.215, 8.774], [9.358, 3.29, 23.287], [1.852, 10.151, 22.668], [10.179, 1.646, 21.2], [7.452, 1.401, 15.072], [10.469, 1.244, 15.133], [8.73, 6.014, 16.062], [3.295, 8.551, 23.116], [0.812, 4.903, 16.609], [7.708, 4.363, 21.346], [0.01, 6.678, 17.045], [9.937, 8.634, 24.931], [5.911, 3.634, 22.129], [1.883, 1.556, 24.593], [3.064, 1.514, 22.93], [0.436, 9.705, 15.274], [5.021, 5.676, 22.042], [8.558, 8.435, 19.618], [4.112, 3.333, 23.082], [8.67, 1.372, 23.082], [2.169, 8.897, 17.963], [7.565, 1.166, 20.726], [6.794, 4.707, 23.827], [6.004, 10.476, 21.972], [3.505, 0.958, 18.294], [9.749, 6.984, 23.046], [7.196, 7.698, 24.858], [5.92, 6.571, 23.906], [5.732, 10.295, 16.217], [9.863, 10.126, 22.791], [1.488, 3.506, 22.793], [1.964, 8.602, 24.747], [0.013, 8.264, 20.734], [1.665, 6.988, 18.585], [0.609, 6.877, 24.506], [1.706, 6.766, 22.808], [2.264, 1.715, 21.088], [5.676, 7.422, 20.951], [2.386, 4.956, 21.0], [1.875, 4.982, 24.816], [5.617, 10.194, 18.247], [5.114, 8.575, 14.599], [9.642, 3.332, 19.463], [0.61, 10.222, 20.969], [5.304, 9.446, 20.215], [8.703, 5.194, 23.048], [5.187, 3.817, 20.055], [0.914, 3.456, 20.708], [10.413, 7.473, 14.939], [1.508, 6.79, 20.64], [3.006, 5.127, 23.107], [0.495, 3.339, 24.487], [4.757, 3.988, 17.452], [8.365, 8.494, 23.453], [9.879, 1.374, 24.775], [7.05, 9.768, 14.653], [10.299, 5.281, 20.945], [1.998, 9.765, 19.678], [7.362, 10.288, 23.451], [3.807, 2.209, 19.782], [9.899, 5.165, 24.828], [7.172, 6.751, 19.791], [5.38, 8.342, 22.669], [7.366, 6.812, 22.456], [2.112, 3.06, 19.029], [3.925, 6.718, 24.168], [4.291, 10.475, 23.354], [7.334, 9.26, 18.341], [7.604, 8.964, 21.29], [8.544, 5.125, 19.688], [6.81, 2.093, 22.98], [4.828, 1.58, 21.405], [0.671, 10.224, 24.381], [0.696, 9.502, 13.272], [8.859, 1.537, 19.491], [9.11, 3.182, 15.88], [0.47, 3.311, 15.72], [7.754, 7.829, 14.278], [1.094, 1.337, 12.374], [8.95, 6.674, 14.541], [3.318, 7.72, 21.181], [5.8, 1.741, 18.659], [8.788, 1.395, 15.974], [0.28, 8.642, 17.131], [9.222, 5.405, 13.288], [9.666, 10.314, 19.446], [5.563, 0.545, 13.47], [4.378, 1.708, 14.174], [5.132, 2.511, 15.281], [5.905, 3.507, 18.437], [3.416, 0.386, 14.881], [2.001, 1.742, 17.481], [7.821, 10.45, 12.893], [1.647, 0.115, 16.853], [0.356, 2.139, 17.539], [4.164, 8.89, 17.503], [7.439, 4.246, 18.252], [4.069, 9.355, 15.598], [5.743, 5.013, 12.471], [2.504, 8.582, 15.633], [8.884, 9.943, 15.626]]}, "structure_after_r2SCAN": {"cell_angstrom": [10.5, 10.5, 30.0], "elements": "O O Si Si Si O O O Si O O Si O O Si O Si O Si Si O O O O O Si O Si O O O O Si O Si Si O O Si O O O O Si O O O O O O Si O O Si O O O O O O Si O Si O Si Si O O O Si Si O O O O O O O Hf O O Hf O Hf O Hf Hf O Hf O Hf Hf O O Hf O O O Hf O O O O O O Hf O O Hf O O Hf O O Hf O Hf O Hf O Hf Hf Hf O Hf O Hf O O O Hf O O O O O O O O O Hf O O Hf O Nb O Nb O O V O O V O O O O V O V O V O O O O O V O O O", "tags": "1110001110011001101110100001111000000010001001111010111100111110101110002211112111212211122112112221222112211121111121111221221112121211221111121111111111111111111111111111", "positions_angstrom": [[4.297, 9.008, 10.172], [9.597, 0.892, 10.527], [0.977, 6.66, 10.934], [5.177, 0.056, 6.807], [10.236, 8.836, 7.193], [8.065, 0.122, 8.506], [4.31, 2.759, 12.835], [1.591, 10.247, 10.5], [6.721, 0.856, 12.293], [1.141, 4.42, 7.587], [4.697, 5.555, 5.627], [10.526, 4.458, 12.725], [8.452, 1.28, 17.764], [2.021, 5.082, 5.222], [1.091, 3.98, 6.021], [2.236, 7.605, 11.3], [3.622, 8.425, 11.533], [6.965, 6.523, 6.77], [9.115, 10.122, 9.618], [4.808, 4.74, 9.416], [1.106, 6.309, 9.363], [5.476, 10.496, 8.37], [8.187, 6.791, 9.189], [4.266, 1.364, 6.408], [8.49, 2.088, 6.778], [3.159, 6.142, 5.752], [2.283, 10.496, 5.437], [4.916, -0.016, 9.871], [1.069, 5.348, 11.875], [1.263, 2.285, 10.019], [5.274, 6.11, 10.137], [9.384, 10.019, 6.397], [2.674, 8.983, 5.951], [4.204, 9.258, 6.528], [2.622, 1.268, 6.421], [8.585, 3.684, 6.434], [8.774, 4.814, 7.614], [2.877, 6.382, 7.34], [2.194, 1.017, 9.6], [6.706, 0.15, 6.201], [2.934, 7.616, 5.069], [1.292, 8.655, 6.782], [2.525, 2.543, 16.142], [8.154, 0.487, 6.928], [1.854, 2.555, 5.842], [8.322, 9.082, 10.548], [3.198, 4.686, 9.263], [6.83, 2.482, 12.204], [5.24, 3.523, 10.393], [9.471, 7.399, 7.0], [5.537, 3.462, 11.988], [7.084, 4.106, 5.843], [7.315, 6.945, 11.624], [0.179, 1.935, 11.189], [6.098, 0.334, 10.904], [4.734, 7.478, 12.241], [10.009, 3.853, 5.588], [5.543, 4.683, 7.99], [3.19, 9.735, 12.418], [9.979, 7.229, 11.161], [8.466, 7.485, 10.621], [9.57, 6.611, 18.786], [1.641, 10.26, 12.197], [2.164, 1.002, 7.98], [5.793, 6.399, 11.648], [2.068, 5.464, 8.403], [9.956, 3.261, 11.774], [3.75, 1.108, 10.024], [0.859, 3.799, 13.957], [8.352, 6.4, 7.633], [6.032, 5.204, 6.517], [10.206, 9.215, 8.774], [9.479, 3.206, 23.406], [1.973, 10.067, 22.787], [10.289, 1.567, 21.328], [7.609, 1.378, 15.144], [10.663, 1.193, 15.227], [8.88, 6.006, 16.172], [3.416, 8.467, 23.236], [0.981, 4.852, 16.629], [7.837, 4.289, 21.457], [0.171, 6.618, 17.145], [10.057, 8.551, 25.051], [6.038, 3.555, 22.247], [2.004, 1.472, 24.712], [3.184, 1.431, 23.049], [0.606, 9.651, 15.35], [5.15, 5.606, 22.155], [8.708, 8.348, 19.736], [4.233, 3.249, 23.202], [8.79, 1.288, 23.202], [2.32, 8.837, 18.064], [7.674, 1.09, 20.808], [6.914, 4.623, 23.947], [6.114, 10.395, 22.098], [3.652, 0.888, 18.394], [9.87, 6.901, 23.165], [7.316, 7.614, 24.977], [6.041, 6.487, 24.026], [5.909, 10.216, 16.313], [9.984, 10.042, 22.911], [1.608, 3.423, 22.913], [2.084, 8.519, 24.866], [0.141, 8.194, 20.864], [1.804, 6.94, 18.696], [0.73, 6.793, 24.626], [1.827, 6.683, 22.927], [2.372, 1.637, 21.21], [5.841, 7.349, 21.077], [2.506, 4.879, 21.106], [1.996, 4.898, 24.935], [5.775, 10.12, 18.347], [5.268, 8.556, 14.636], [9.799, 3.245, 19.592], [0.74, 10.16, 21.093], [5.441, 9.375, 20.319], [8.823, 5.111, 23.167], [5.306, 3.722, 20.17], [1.05, 3.372, 20.836], [10.573, 7.423, 15.007], [1.62, 6.712, 20.766], [3.127, 5.044, 23.227], [0.616, 3.255, 24.607], [4.921, 3.966, 17.551], [8.486, 8.41, 23.572], [9.999, 1.29, 24.894], [7.194, 9.762, 14.694], [10.427, 5.212, 21.073], [2.09, 9.739, 19.751], [7.483, 10.204, 23.57], [3.93, 2.116, 19.898], [10.02, 5.081, 24.947], [7.345, 6.668, 19.93], [5.5, 8.259, 22.789], [7.48, 6.743, 22.575], [2.258, 2.972, 19.136], [4.045, 6.634, 24.287], [4.411, 10.391, 23.474], [7.489, 9.195, 18.469], [7.723, 8.876, 21.393], [8.695, 5.044, 19.802], [6.937, 2.007, 23.08], [4.934, 1.486, 21.522], [0.791, 10.14, 24.5], [0.825, 9.474, 13.346], [8.987, 1.46, 19.598], [9.306, 3.128, 15.947], [0.665, 3.26, 15.744], [7.919, 7.825, 14.359], [1.1, 1.299, 12.392], [9.094, 6.648, 14.635], [3.405, 7.675, 21.304], [5.936, 1.678, 18.732], [8.956, 1.345, 16.044], [0.432, 8.584, 17.214], [9.346, 5.376, 13.384], [9.786, 10.244, 19.581], [5.662, 0.554, 13.545], [4.464, 1.692, 14.277], [5.268, 2.464, 15.372], [6.037, 3.446, 18.553], [3.584, 0.304, 14.977], [2.152, 1.683, 17.568], [7.886, 10.442, 12.902], [1.821, 0.062, 16.931], [0.52, 2.093, 17.625], [4.321, 8.828, 17.608], [7.597, 4.139, 18.388], [4.239, 9.282, 15.695], [5.775, 4.994, 12.479], [2.67, 8.506, 15.752], [9.046, 9.921, 15.674]]}, "run_times": ["melt and quench of 2 cells with the learned potential PET-MAD, 64 runs (172 atoms): 3,737 to 7,446 s each on 4 vCPUs (AMD EPYC, Intel Xeon).", "r²SCAN relaxation, 128 runs (172 atoms): 113 to 1,363 s each on 16 vCPUs (AMD EPYC, Intel Xeon).", "HSE06 single point, 4 runs (172 atoms): 660 to 1,230 s each on 16 vCPUs (AMD EPYC, Intel Xeon)."]}